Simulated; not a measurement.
{"step": "CH3CH2CH2CH2* → CH3CH2CH2CH* + H*", "face": "CoSi₂(111)", "about": "Part of a network of reactions for the thermal atomic layer deposition of CoSi2 on itself. The slab was cut from the crystal at rev-vdW-DF2's lattice (a = 5.349 Å), and is 10.7 Å thick, with its lowest 50% of atoms held and Si outermost. In rev-vdW-DF2 it had the lowest surface energy of 18 endings of 9 low-index faces that aren't polar, each in its smallest cell, at chemical potentials midway between those of the film's equilibria with its two neighbouring solids. In rev-vdW-DF2's tests of this slab with Cl, CO and an adatom, a finer k-mesh than the energies' moved an energy of adsorption by up to 0.02 eV (1.6%), a wider cell (where the site was the same) by 0.01 eV (1.2%), and more held layers by 0.09 eV (7.5%), where the percentages are of those energies' mean size.", "method": "Plane-wave PAW DFT in our DFT code. rev-vdW-DF2 made the structures and vibrations, from starts that learned potentials proposed, and r²SCAN+rVV10, optB88-vdW and RPBE are single points on those structures. optB88-vdW is close kin to rev-vdW-DF2, so their agreement shows little, and RPBE has no dispersion, so it binds large fragments too weakly. A star marks what is adsorbed. Each fragment is alone in its cell on a clean face, where a film that grows is crowded and rough. Energies are electronic, with no zero-point energy unless they say so. The slab is Co36Si72, with its lowest 54 atoms held, in a cell of 1.12 nm² by 30 Å, with a dipole correction. Its k-mesh is 2×2 shifted for structures and 3×3 shifted for energies, which are extrapolated from a Gaussian smearing of 0.2 eV. Each energy had a search for lower electronic states. rev-vdW-DF2's also tested for a magnet, and the other methods have spin only where it found one. Wavenumbers are with the slab held still, so by the reduced mass the stretch of a bond to one of its atoms is too low, by up to about half where that atom is much the lighter. Reactants and products are each at their lowest found, and apart, from runs that aren't among those timed here. Atoms count as bonded within 1.22 times the sum of their covalent radii plus 0.1 Å, and hollows of different stacking aren't told apart.", "search": "The learned potential PET-MAD began 18 scans and 40 guesses with the bonds half made, and refined the lowest, which it also tried at 24 other places. Another learned potential climbed from 32 copies of the lowest tops. DFT tried 4 of the lowest paths, and a lower one may exist. Moves between sites and conformers are taken to be faster than the step. One calculator jumped between all these structures, which is the likely cause of any warning on its trajectory's energy.", "known_errors": ["Against 15 barriers of small molecules on Ru, Rh, Ir and NiAl, derived from measurements (three are those of functionals that match molecular beams, one of them RPBE), the mean absolute error was 0.41 eV (46% of the mean size) in rev-vdW-DF2, 0.50 (55%) in r²SCAN+rVV10, 0.35 (39%) in optB88-vdW and 0.16 (18%) in RPBE. On average rev-vdW-DF2 put the 7 from the gas 0.56 eV (77%) too low, the 5 splittings on the surface 0.29 eV (31%) too low and the 3 recombinations 0.28 eV (22%) too high. In rev-vdW-DF2, 29 differences between them of over 0.2 eV (0.87 on average) were 58% off, and 86% had the right sign. So rev-vdW-DF2 missed our pass mark (0.2 eV and 25%, with differences under 50% off and 85% right in sign). RPBE met it. Trends between faces are barely tested. No measured case had a halogen, a precursor or a large ligand, or was on Mo or a silicide.", "A random 162 steps were searched again on PET-MAD alone, about three times as hard and from another seed. In rev-vdW-DF2 its top was over 0.1 eV lower (about 14% of a typical barrier) in 24, and that much higher in 11. Only 10 of the lower ones were converged saddles that lead to the products, and those were at most 0.5 eV lower.", "As a test of the program alone, VASP made r²SCAN+rVV10 single points on the same structures for 1099 steps of smaller fragments without spin. Its barriers differed from our DFT code's by a mean 0.004 eV (0.6% of their mean size), and by at most 0.03."], "outcome": "The top is a saddle that was converged on DFT's forces, with a negative curvature along its mode. DFT relaxations from its two sides gave the structures before and after it. Those could stop at 0.05 eV/Å, so either may be a shelf and no true minimum.", "top_above_the_reactants_eV": {"rev-vdW-DF2": 0.59, "r²SCAN+rVV10": 0.52, "optB88-vdW": 0.69, "RPBE": 0.82, "range": "0.30 eV, 46% of their mean size (0.17 eV without RPBE)"}, "reaction_energy_eV": {"rev-vdW-DF2": 0.21, "r²SCAN+rVV10": 0.12, "optB88-vdW": 0.3, "RPBE": 0.45, "range": "0.33 eV, 122% of their mean size (0.18 eV without RPBE)", "signs": "agree"}, "rates": {"about": "By transition-state theory, at kT/h over the highest in free energy of the top and the two sides, with no tunnelling, diffusion or count of equivalent paths. Where two fragments meet, a constant is per site, and is to be multiplied by both coverages. The adsorbate's atoms vibrate harmonically on a rigid slab, with imaginary modes and those under 50 cm⁻¹ raised to that, which understates the entropy of what is loosely bound.", "°C": [200, 300, 400], "forward": {"rev-vdW-DF2_zero_point_change_to_the_top_eV": -0.15, "rev-vdW-DF2_prefactor_over_the_top_at_300_°C_per_s": "1.7e+12", "log10_rate_constant_per_s": {"rev-vdW-DF2": [7.5, 8.4, 9.0], "r²SCAN+rVV10": [8.3, 9.0, 9.5], "optB88-vdW": [6.4, 7.5, 8.2], "RPBE": [5.0, 6.3, 7.2], "range": [3.3, 2.7, 2.3], "range_without_RPBE": [1.9, 1.5, 1.3]}}, "backward": {"rev-vdW-DF2_zero_point_change_to_the_top_eV": -0.02, "rev-vdW-DF2_prefactor_over_the_top_at_300_°C_per_s": "8.4e+12", "log10_rate_constant_per_s": {"rev-vdW-DF2": [9.1, 9.8, 10.3], "r²SCAN+rVV10": [8.8, 9.6, 10.1], "optB88-vdW": [9.0, 9.7, 10.2], "RPBE": [9.1, 9.8, 10.3], "range": [0.3, 0.2, 0.2], "range_without_RPBE": [0.3, 0.2, 0.2]}}}, "in_rev-vdW-DF2": {"apart": {"CH3CH2CH2CH2*": "C to 1 Si", "CH3CH2CH2CH*": "C to 1 Co and 1 Si", "H*": "H to 1 Co and 1 Si"}, "along_the_path": {"before": {"eV_against_the_top_on_the_structures_mesh": -0.38, "parting_C1–H2_Å": 1.16, "bonded": "C to 1 Co and 1 Si; H to 1 Co"}, "top": {"eV_against_the_top_on_the_structures_mesh": 0.0, "parting_C1–H2_Å": 1.74, "bonded": "C to 1 Co and 1 Si; H to 1 Co and 1 Si"}, "after": {"eV_against_the_top_on_the_structures_mesh": -0.03, "parting_C1–H2_Å": 2.08, "bonded": "C to 1 Co and 1 Si; H to 1 Co and 1 Si"}}, "at_the_top": {"bonds_to_the_slab_Å": {"C1–Si(s)": [1.85], "C1–Co(s)": [2.18], "H2–Co(s)": [1.54], "H2–Si(s)": [1.89]}, "own_bonds_Å": {"C1–C4": 1.51, "C4–C7": 1.53, "C7–C10": 1.53}, "bader_charge_e": -0.88, "bader_charges_e": {"C1": -0.81, "C4": 0.05, "C7": 0.05, "C10": 0.03}, "work_function_eV": {"clean": 5.15, "with_it": 4.66}, "d_band_centre_of_the_bonded_atoms_when_clean_eV": -1.26, "largest_move_of_a_slab_atom_Å": 0.27, "wavenumbers_cm-1": "595i 44 55 106 139 207 227 250 342 410 510 668 717 840 872 976 1005 1028 1068 1080 1186 1224 1268 1291 1327 1365 1402 1431 1448 1453 1738 2883 2895 2919 2936 2942 2954 2997 3011", "structure_Å": "C1 0.00 0.00 1.45; H2 -1.22 1.15 0.97; H3 0.48 0.89 1.88; C4 -0.70 -0.85 2.48; H5 -1.12 -1.76 2.01; H6 0.07 -1.22 3.18; C7 -1.79 -0.13 3.28; H8 -2.54 0.28 2.59; H9 -1.34 0.73 3.81; C10 -2.48 -1.06 4.28; H11 -2.96 -1.90 3.76; H12 -3.25 -0.53 4.85; H13 -1.76 -1.48 5.00; Co(s) -1.01 0.49 -0.42; Si(s) 1.00 -0.69 0.06; Si(s) -1.02 2.76 0.00"}}, "run_times": ["a search for a fragment's poses with the learned potential PET-MAD (121 atoms): 925 s on 16 vCPUs (Intel Xeon).", "a search for a step's saddles with the learned potential PET-MAD (121 atoms): 5,206 s on 16 vCPUs (Intel Xeon).", "rev-vdW-DF2 search for a saddle and its ends in our DFT code, with the learned potential PET-MAD choosing the steps, 2 runs (121 atoms): 303 to 740 s each on 16 vCPUs (AMD EPYC).", "rev-vdW-DF2 relaxation of a slab in our DFT code (108 atoms): 32 s on 16 vCPUs (AMD EPYC).", "rev-vdW-DF2 single point on a slab in our DFT code, with a search for lower electronic states, 3 runs (108 to 121 atoms): 27 to 418 s each on 16 vCPUs (AMD EPYC).", "r²SCAN+rVV10 single point on a slab in our DFT code, with a search for lower electronic states, 2 runs (108 to 121 atoms): 159 to 184 s each on 16 vCPUs (AMD EPYC).", "optB88-vdW single point on a slab in our DFT code, with a search for lower electronic states, 2 runs (108 to 121 atoms): 43 to 153 s each on 16 vCPUs (AMD EPYC, Intel Xeon).", "RPBE single point on a slab in our DFT code, with a search for lower electronic states, 2 runs (108 to 121 atoms): 38 to 50 s each on 16 vCPUs (AMD EPYC).", "searches for saddles and their ends with a learned potential, and not DFT (121 atoms): 12 s on one shared H100.", "rev-vdW-DF2 force constants of an adsorbate by finite differences in our DFT code, 3 runs (121 atoms): 1,571 to 1,779 s each on 16 vCPUs (Intel Xeon)."]}